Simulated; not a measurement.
{"formula": "Sr3RhTi2O9", "space_group": "P-3m1", "property": "magnetic ground state among collinear orders", "method": {"name": "r²SCAN", "program": "dft", "known_error": "On oxides and halides that come out as metals without a U in our tests, it told rightly whether a magnet has a net moment or is an antiferromagnet in 25 of 44, and gave moments to 32 of 38 that have no magnetic order. Its competing phases and elements may have used one too. Put on one zero, their energies agreed within 0.13 meV per atom in nine of ten, but about one magnetic run in fifty ended in another state."}, "notes": ["The moments are spins alone, and a site's is that within a sphere whose radius is about 0.4 of its atom's shortest bond. That holds only a third to three quarters of a 4d or 5d ion's spin.", "A label such as O2 counts that element's sites, in the structure's order.", "Without a U, r²SCAN can turn an insulating oxide or halide with moments into a metal.", "r²SCAN can give a metal moments that are too large, or that the real one lacks, and can choose the wrong order."], "caution": "Some of these results are doubtful; see the notes after them.", "structure": {"cell": {"a": 5.525, "c": 6.774}, "sites": [["Sr", "1a", 0, 0, 0], ["Sr", "2d", "1/3", "2/3", 0.3341], ["Rh", "1b", 0, 0, 0.5], ["Ti", "2d", "1/3", "2/3", 0.8336], ["O", "3e", 0.5, 0, 0], ["O", "6i", 0.1678, 0.8322, 0.6684]], "relaxed_in": "r²SCAN", "starting_structure": "a calculated one from the Alexandria database"}, "values": {"magnetic_order": "ferromagnetic", "kind_of_order_is_decided_in_this_method": true, "net_moment_μB_per_formula_unit": 1.0, "magnetisation_T": 0.065, "site_moments_μB": {"Rh": 0.49, "O2": 0.07}, "spin_polarisation_at_fermi_level_percent": -100, "whole_band_gap_of_the_insulating_spin_eV": 2.31, "list_of_orders": [{"order": "parallel spins", "energy_meV_per_magnetic_atom": 0}, {"order": "spins opposed in none of the Rh–Rh pairs at 5.52 Å and all at 6.77 Å", "energy_meV_per_magnetic_atom": 10.6}, {"order": "spins opposed in 1/3 of the Rh–Rh pairs at 5.52 Å and none at 6.77 Å", "energy_meV_per_magnetic_atom": 35}, {"order": "spins opposed in 2/3 of the Rh–Rh pairs at 5.52 Å and none at 6.77 Å (0.3 μB on Rh)", "energy_meV_per_magnetic_atom": 55}]}, "ground_state": {"method": "r²SCAN", "program": "dft", "energy_above_hull_meV_per_atom": 0}, "notes_on_the_results": {"notes": ["By their coarse meshes of k-points, the list's energies can be several meV off.", "The polarisation is averaged over about 0.1 eV, and is negative since it favours the minority spin.", "This is the lowest state found from 15 collinear starts. The list's distances and energies, per Rh, are from rougher runs with fewer k-points, on the structure relaxed from parallel spins. With the full k-points, and relaxed only where that promised a gain, the best other state lies 5.1 meV per Rh higher. The list leaves out further states, from +55 up.", "The Rh ions lie on a symmetry axis and, by a rough count from the net moment, may have their d level partly filled. Uniform strains that split it led to no clearly lower state, but no run started from a Jahn–Teller distortion that alternates from ion to ion. So r²SCAN could have missed a gap that needs such a distortion, or an order of the orbitals or charges.", "The ground state's Fermi level lies about 0.2 eV below a gap of about 1.8 eV, with 1 hole between them for every 15 atoms. It is a half-metal, with its gap in the majority spin.", "The ground state leaves out spin–orbit coupling, which is strong on Rh, and can change or remove the moments, and with them the order and any gap."]}}